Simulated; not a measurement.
{"material": "amorphous SiO₂/largely crystalline HfO₂ with an oxide layer of 50% P and 50% Y", "family": "dipole layers between amorphous silica and largely crystalline hafnia", "design": {"dopant": "P", "codopant": "Y", "share": 50}, "added_cations_1e14_per_cm2": {"P": 3.63, "Y": 3.63}, "method": "Learned potentials made this structure. NEP89 quenched the two films, and PET-MAD relaxed them, and then, with every mass set to 25 u, melted the middle of the stack at 5000 K, held it at 3200 K for 4.5 ps, cooled it to 1400 K in 9 ps and then to 100 K, and relaxed it. r²SCAN at 500 eV (PAW, Γ point, dipole correction) then relaxed it for up to 12 steps, towards 0.12 eV/Å. Atoms tagged 0 stayed where the potentials put them, and those tagged 2 moved as one body. A threshold shift is the vacuum step of a blank, which is the same stack with a layer of HfO₂, less this stack's. In trials with P alone, no chain of bonds joined the silica to the hafnia in 3 of 16 cells. The shift of such a cell is that of two separate faces with the oxide between them, and not of a bonded gate stack.", "check_against_measurements": "This method missed its check: for six elements, differences between mean shifts were 0.32 V off, where 0.25 was allowed and predicting no change gives 0.44. That supports a large change's direction, and not its size. The other quantities are unchecked. No measured shift was compared for P. Measured with Y alone, in other stacks: −0.14 V for 0.1 nm of its oxide, and −0.22 V for 0.7 nm (Zheng et al., IEEE Transactions on Electron Devices, 2022).", "limits": "There is no silicon channel, gate metal or fixed charge, and the layer was put at the interface by hand. The potentials have no explicit long-range electrostatics. PET-MAD's energies favour large dipoles more than r²SCAN's do, so it probably exaggerates differences between layers. The slab's free faces can set its gap.", "note": "This is one small glass. Its step scatters by about 0.8 V from glass to glass, so only the mean of many is a prediction. A state's shares are as the DFT code divides it among the atoms, and another division would give other shares.", "caution": "Some of these results are doubtful; see the notes after them.", "zero_of_the_shifts": "The blank only adds HfO₂ to HfO₂, which should shift nothing, yet its vacuum step lies 0.26 ± 0.05 V from that of the stack with no layer, for an unknown cause. So the zero of these shifts is unsure by about that much, and those from the blank were mostly more negative than the measured ones.", "threshold_shift_of_all_cells_V": {"mean": -0.352, "standard_error": 0.103, "cells": 126, "mean_from_the_stack_with_no_layer": -0.091}, "r2SCAN": {"vacuum_step_hafnia_less_silica_eV": -1.245, "slab_gap_eV": 3.585, "highest_filled_state_shares": {"O": 0.95, "Si": 0.04, "Hf": 0.01, "Y": 0.01, "P": 0.0}, "lowest_empty_state_shares": {"O": 0.41, "Si": 0.0, "Hf": 0.58, "Y": 0.0, "P": 0.0}, "threshold_shift_V": -0.022, "largest_force_left_eV_per_angstrom": 0.119, "dopants": {"P": {"effective_coordination_number": 3.96, "oxygen_bond_angstrom": 1.535, "share_of_its_oxygens_on_Si": 0.25, "share_of_its_oxygens_on_Hf": 0.56}, "Y": {"effective_coordination_number": 5.35, "oxygen_bond_angstrom": 2.251, "share_of_its_oxygens_on_Si": 0.2, "share_of_its_oxygens_on_Hf": 0.65}}, "Si_O_Si_bridges": 43, "oxygens_on_one_Si": 10, "O_O_bonds": 0}, "structure_from_the_learned_potentials": {"cell_angstrom": [10.5, 10.5, 30.0], "elements": "O O Si O O O O O O Si Si O Si Si Si O O O Si O O O Si O O O Si Si O O Si O O O Si O Si O O Si O O O O O Si O Si O Si Si O O Si Si Si O O O O O Si O O O O Si Si O O O O Hf O O Hf Hf O O Hf O O O Hf O O O O O O O O O Hf O O O Hf Hf O O Hf O Hf O O Hf O Hf O Hf O O O Hf O Hf Hf O O O O O Hf Hf O Hf Hf Hf Hf O O O O O O Hf O O O O Hf O O Y Y O O P O O O O O O O O O O P O P O Y P Y O O", "tags": "011110111000001011111011111000010110111000100010011000110110111011010101211221211111222112112222112221111222212121111222221121121111112211222222111111111111111111111111", "positions_angstrom": [[4.499, 5.243, 8.153], [1.74, 3.377, 10.093], [4.613, 3.801, 12.078], [7.467, 9.424, 14.066], [3.296, 8.117, 12.053], [5.368, 9.921, 7.983], [7.275, 7.012, 13.386], [9.552, 10.467, 10.305], [10.498, 5.375, 10.255], [0.792, 3.009, 8.804], [7.914, 2.068, 6.529], [8.447, 5.785, 8.663], [2.76, 0.124, 5.789], [0.438, 2.083, 6.019], [9.257, 6.325, 9.914], [2.792, 8.955, 5.376], [1.639, 5.11, 12.173], [9.18, 8.474, 12.131], [0.648, 5.19, 13.464], [8.3, 6.216, 11.202], [9.719, 7.872, 9.663], [0.823, 3.657, 5.634], [4.477, 8.357, 10.956], [6.045, 1.095, 9.978], [1.052, 9.088, 11.148], [6.147, 0.83, 12.669], [2.976, 1.408, 13.444], [3.788, 9.513, 8.177], [1.086, 4.467, 8.085], [6.609, 2.054, 5.524], [2.963, 7.455, 6.206], [4.886, 7.016, 10.127], [4.731, 3.863, 5.899], [8.144, 1.904, 11.364], [4.054, 5.722, 9.639], [4.02, 1.155, 5.371], [1.524, 4.964, 10.557], [1.499, 8.696, 13.789], [6.042, 3.213, 11.65], [8.201, 5.135, 7.206], [9.337, 1.757, 5.776], [6.716, 5.608, 6.637], [0.159, 1.796, 11.919], [8.079, 3.522, 7.234], [2.84, 0.066, 7.408], [6.01, 0.874, 8.399], [4.165, 4.529, 10.719], [5.057, 2.26, 6.057], [9.622, 5.495, 6.436], [9.54, 1.526, 10.725], [6.532, 1.691, 11.417], [3.342, 8.028, 7.684], [1.396, 0.926, 5.329], [5.08, 5.308, 6.624], [2.078, 9.174, 12.392], [8.681, 6.978, 12.578], [7.493, 1.018, 7.72], [2.699, 0.177, 12.442], [4.747, 4.849, 13.312], [1.676, 6.366, 6.223], [2.461, 6.024, 9.764], [6.451, 8.435, 13.398], [9.905, 2.55, 9.544], [4.261, 6.503, 5.826], [3.825, 9.392, 9.84], [9.909, 6.234, 13.336], [0.707, 5.04, 6.573], [9.987, 8.99, 10.82], [0.707, 1.94, 7.601], [3.603, 2.628, 12.578], [5.08, 1.998, 7.67], [5.765, 8.674, 11.925], [9.031, 4.764, 23.132], [4.977, 2.462, 20.572], [3.982, 5.146, 18.672], [3.78, 2.178, 24.238], [7.28, 2.178, 24.24], [5.984, 2.659, 17.579], [5.529, 6.127, 24.613], [3.669, 0.889, 20.259], [2.037, 10.335, 20.929], [5.59, 4.879, 21.072], [10.065, 2.173, 20.329], [0.121, 0.287, 20.354], [0.276, 8.901, 22.856], [9.032, 3.322, 24.662], [3.779, 8.9, 22.853], [1.568, 5.461, 14.748], [7.334, 0.808, 19.25], [3.784, 6.178, 22.654], [7.554, 3.389, 19.792], [3.669, 3.416, 16.092], [7.274, 8.899, 22.855], [9.024, 10.013, 23.139], [7.278, 6.18, 22.654], [9.025, 0.878, 24.612], [4.226, 6.018, 16.163], [10.482, 7.605, 17.722], [5.527, 10.016, 23.142], [7.284, 3.65, 22.846], [2.029, 3.32, 24.656], [0.576, 3.785, 19.91], [3.674, 1.0, 14.805], [4.518, 1.611, 16.54], [0.384, 8.485, 19.554], [0.28, 6.181, 22.653], [5.532, 4.766, 23.131], [5.528, 0.882, 24.618], [0.276, 7.423, 24.242], [2.47, 2.606, 20.215], [3.778, 7.424, 24.242], [5.786, 10.424, 16.043], [9.024, 8.568, 24.667], [0.125, 5.928, 19.037], [10.372, 6.908, 20.71], [5.54, 10.383, 20.944], [6.806, 1.815, 20.83], [0.278, 2.177, 24.236], [2.027, 6.124, 24.609], [3.782, 3.648, 22.844], [2.028, 0.878, 24.609], [0.276, 0.93, 22.653], [8.953, 10.029, 21.066], [7.357, 5.608, 20.432], [7.274, 7.424, 24.243], [1.955, 4.987, 20.98], [5.18, 4.377, 15.148], [2.027, 10.012, 23.137], [7.774, 2.354, 18.017], [5.456, 6.332, 17.822], [5.198, 8.336, 14.565], [8.482, 7.354, 20.497], [6.01, 7.131, 19.605], [1.029, 3.605, 18.082], [3.786, 0.93, 22.655], [2.028, 8.567, 24.665], [3.773, 4.195, 20.407], [7.41, 5.56, 18.301], [7.275, 0.93, 22.656], [0.28, 3.65, 22.842], [5.525, 8.571, 24.671], [2.032, 4.764, 23.131], [9.028, 6.126, 24.611], [5.53, 3.324, 24.657], [2.704, 7.508, 15.019], [7.185, 9.072, 19.886], [8.546, 9.067, 18.087], [8.448, 0.746, 16.68], [0.08, 2.217, 13.414], [3.683, 9.032, 16.339], [8.656, 3.898, 16.873], [3.866, 0.86, 18.307], [10.339, 3.744, 13.531], [9.112, 6.388, 16.64], [10.174, 0.499, 18.373], [6.788, 5.457, 16.07], [6.0, 2.614, 15.07], [1.478, 1.957, 13.979], [10.308, 9.35, 16.5], [9.353, 10.182, 17.357], [9.269, 4.97, 21.02], [8.102, 5.306, 16.903], [9.48, 1.519, 14.122], [2.234, 4.87, 16.914], [5.152, 9.029, 16.02], [7.356, 0.952, 14.441], [1.624, 7.075, 16.902], [5.912, 8.156, 17.04]]}, "structure_after_r2SCAN": {"cell_angstrom": [10.5, 10.5, 30.0], "elements": "O O Si O O O O O O Si Si O Si Si Si O O O Si O O O Si O O O Si Si O O Si O O O Si O Si O O Si O O O O O Si O Si O Si Si O O Si Si Si O O O O O Si O O O O Si Si O O O O Hf O O Hf Hf O O Hf O O O Hf O O O O O O O O O Hf O O O Hf Hf O O Hf O Hf O O Hf O Hf O Hf O O O Hf O Hf Hf O O O O O Hf Hf O Hf Hf Hf Hf O O O O O O Hf O O O O Hf O O Y Y O O P O O O O O O O O O O P O P O Y P Y O O", "tags": "011110111000001011111011111000010110111000100010011000110110111011010101211221211111222112112222112221111222212121111222221121121111112211222222111111111111111111111111", "positions_angstrom": [[4.499, 5.243, 8.153], [1.718, 3.401, 10.102], [4.567, 3.865, 12.053], [7.429, 9.547, 14.023], [3.249, 8.191, 12.046], [5.368, 9.921, 7.983], [7.25, 7.115, 13.379], [9.474, 10.498, 10.263], [10.473, 5.397, 10.252], [0.792, 3.009, 8.804], [7.914, 2.068, 6.529], [8.447, 5.785, 8.663], [2.76, 0.124, 5.789], [0.438, 2.083, 6.019], [9.238, 6.352, 9.912], [2.792, 8.955, 5.376], [1.64, 5.215, 12.139], [9.144, 8.538, 12.097], [0.624, 5.269, 13.409], [8.271, 6.265, 11.197], [9.712, 7.893, 9.65], [0.823, 3.657, 5.634], [4.438, 8.397, 10.952], [6.017, 1.091, 9.975], [1.016, 9.188, 11.118], [6.058, 0.921, 12.666], [2.92, 1.495, 13.434], [3.788, 9.513, 8.177], [1.086, 4.467, 8.085], [6.609, 2.054, 5.524], [2.963, 7.455, 6.206], [4.84, 7.052, 10.126], [4.731, 3.863, 5.899], [8.088, 1.951, 11.342], [4.016, 5.763, 9.613], [4.02, 1.155, 5.371], [1.509, 5.004, 10.528], [1.44, 8.808, 13.757], [5.977, 3.266, 11.578], [8.201, 5.135, 7.206], [9.337, 1.757, 5.776], [6.716, 5.608, 6.637], [0.083, 1.777, 11.917], [8.079, 3.522, 7.234], [2.84, 0.066, 7.408], [6.01, 0.874, 8.399], [4.079, 4.575, 10.699], [5.057, 2.26, 6.057], [9.622, 5.495, 6.436], [9.479, 1.552, 10.702], [6.475, 1.74, 11.396], [3.342, 8.028, 7.684], [1.396, 0.926, 5.329], [5.08, 5.308, 6.624], [2.042, 9.268, 12.364], [8.649, 7.051, 12.561], [7.493, 1.018, 7.72], [2.683, 0.261, 12.425], [4.729, 4.938, 13.26], [1.676, 6.366, 6.223], [2.421, 6.066, 9.701], [6.424, 8.541, 13.366], [9.891, 2.569, 9.532], [4.261, 6.503, 5.826], [3.792, 9.425, 9.832], [9.886, 6.316, 13.314], [0.707, 5.04, 6.573], [9.956, 9.038, 10.784], [0.707, 1.94, 7.601], [3.538, 2.723, 12.578], [5.08, 1.998, 7.67], [5.738, 8.738, 11.889], [8.841, 5.062, 23.152], [4.784, 2.738, 20.55], [3.865, 5.329, 18.659], [3.589, 2.475, 24.258], [7.089, 2.476, 24.26], [6.007, 2.696, 17.518], [5.338, 6.424, 24.633], [3.486, 1.158, 20.269], [1.855, 10.604, 20.945], [5.407, 5.158, 21.093], [9.88, 2.39, 20.22], [-0.057, 0.498, 20.339], [0.085, 9.199, 22.876], [8.842, 3.62, 24.682], [3.589, 9.198, 22.873], [1.522, 5.535, 14.713], [7.223, 1.0, 19.325], [3.593, 6.476, 22.674], [7.372, 3.613, 19.796], [3.643, 3.55, 16.112], [7.083, 9.197, 22.875], [8.834, 10.311, 23.159], [7.087, 6.478, 22.674], [8.834, 1.176, 24.632], [4.147, 6.16, 16.122], [10.382, 7.74, 17.699], [5.337, 10.314, 23.162], [7.093, 3.948, 22.866], [1.838, 3.618, 24.676], [0.432, 4.01, 19.895], [3.599, 1.123, 14.813], [4.455, 1.744, 16.538], [0.242, 8.668, 19.537], [0.089, 6.479, 22.673], [5.342, 5.064, 23.151], [5.338, 1.179, 24.639], [0.086, 7.721, 24.262], [2.284, 2.88, 20.26], [3.587, 7.722, 24.262], [5.705, 10.552, 15.999], [8.833, 8.866, 24.687], [-0.088, 6.112, 19.036], [10.212, 7.12, 20.706], [5.345, 10.664, 20.966], [6.603, 2.069, 20.83], [0.087, 2.475, 24.256], [1.837, 6.422, 24.629], [3.591, 3.946, 22.864], [1.837, 1.176, 24.629], [0.085, 1.227, 22.673], [8.8, 10.258, 21.09], [7.188, 5.833, 20.431], [7.084, 7.722, 24.263], [1.765, 5.277, 20.984], [5.123, 4.505, 15.111], [1.837, 10.31, 23.157], [7.777, 2.485, 18.07], [5.359, 6.505, 17.785], [5.145, 8.471, 14.505], [8.317, 7.58, 20.532], [5.863, 7.341, 19.557], [0.926, 3.816, 18.085], [3.595, 1.227, 22.675], [1.837, 8.865, 24.685], [3.603, 4.476, 20.429], [7.33, 5.798, 18.308], [7.084, 1.228, 22.676], [0.089, 3.948, 22.862], [5.334, 8.869, 24.691], [1.841, 5.062, 23.151], [8.838, 6.424, 24.631], [5.34, 3.622, 24.677], [2.612, 7.614, 15.0], [7.023, 9.286, 19.928], [8.388, 9.232, 18.112], [8.309, 0.874, 16.668], [0.017, 2.288, 13.382], [3.619, 9.141, 16.292], [8.597, 4.076, 16.959], [3.728, 1.084, 18.323], [10.316, 3.824, 13.406], [9.014, 6.548, 16.602], [10.012, 0.67, 18.352], [6.705, 5.557, 16.085], [5.916, 2.752, 15.008], [1.407, 2.017, 13.958], [10.162, 9.486, 16.504], [9.202, 10.312, 17.356], [9.091, 5.205, 21.046], [8.016, 5.47, 16.927], [9.403, 1.666, 14.139], [2.179, 4.987, 16.882], [5.084, 9.153, 15.952], [7.278, 1.075, 14.435], [1.516, 7.186, 16.885], [5.858, 8.282, 16.96]]}, "notes_on_the_results": {"known_limit": "The melt's height was fixed by an assumed volume for each oxide, mostly near its crystal's, so the added thickness largely repeats that input, and says little about which volumes suit a glass. Also, the blank's own HfO₂ opens about two Si–O–Si bridges a cell, and leaves about four more oxygens on one Si, so a gain in bridges against the blank needn't mean that a layer makes any. "}, "run_times": ["melt and quench of 2 cells with the learned potential PET-MAD, 64 runs (168 atoms): 2,067 to 4,628 s each on 4 vCPUs (AMD EPYC, Intel Xeon).", "r²SCAN relaxation, 128 runs (168 atoms): 126 to 1,154 s each on 16 vCPUs (AMD EPYC, Intel Xeon).", "HSE06 single point, 4 runs (168 atoms): 426 to 1,003 s each on 16 vCPUs (AMD EPYC, Intel Xeon)."]}